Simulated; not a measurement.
{"formula": "RbYVBr6", "space_group": "P-31c", "property": "magnetocrystalline anisotropy and orbital moments", "method": {"name": "r²SCAN with spin–orbit coupling, in the projected form, by second variation", "program": "dft", "known_error": "On insulators with first-row d³ or high-spin d⁵ ions in our tests, it missed the measured anisotropy by up to 0.35 meV per magnetic atom. On eight of those in the DFT code, second variation missed by up to 0.13 meV, which was half of that crystal's measured value, and gave the wrong sign for one with a tiny anisotropy. r²SCAN has no unique form for spins that can tilt. On 60 random magnets with small cells, in the DFT code but with older PAW data and coarser k-meshes, the spin–orbit part in its multicollinear form, which we trust less, differed from the projected form's by a median of 21%, and had the other sign for 6. In the projected form, second variation came within 10% of self-consistent runs for 56 of the 58 of those that had both."}, "notes": ["These values belong to the calculated collinear order, which may well not be the real one, and another order would have others.", "The anisotropy is for 0 K, and includes the dipolar energy. We haven't tested the orbital moments against measurements.", "The remaining notes are on the crystal's structure and ground state.", "In our tests on five chlorides and bromides, the gap in r²SCAN with a U was up to 1.5 eV too narrow.", "r²SCAN+U+rVV10 can choose the wrong magnetic order, or give one to a crystal that really has none."], "caution": "Some of these results are doubtful; see the notes after them.", "values": {"anisotropy_constant_MJ_per_m3": 0.0024, "anisotropy_energy_meV_per_magnetic_atom": 0.0048, "easy_axis": "c", "direction_is_clear_of_the_known_error": false, "spin_magnetisation_T": 0.11, "orbital_moments_μB": {"spins along c": {"V": -0.008}, "spins along [1 −1 0]": {"V": -0.008}}}, "structure": {"cell": {"a": 6.994, "c": 15.028}, "sites": [["Rb", "2b", 0, 0, 0], ["Y", "2c", "1/3", "2/3", 0.25], ["V", "2d", "2/3", "1/3", 0.25], ["Br", "12i", 0.0145, 0.3726, 0.6455]], "relaxed_in": "r²SCAN+U+rVV10 (U = 1 eV on V)", "starting_structure": "a calculated one from the Alexandria database"}, "ground_state": {"method": "r²SCAN+U+rVV10", "program": "dft", "energy_above_hull_meV_per_atom": 36, "magnetic_order": "ferromagnetic", "kind_of_order_is_decided_in_this_method": false}, "notes_on_the_results": {"notes": ["Spin–orbit coupling is added to the collinear state by second variation. In r²SCAN the spin moments within atomic spheres are V 2.58 μB. This calculation leaves out the U, so its moments and gap differ from the ground state's. Without spin–orbit coupling, and on a rough k-mesh, the gap is about 2.6 eV.", "The easy axis comes out as c. Spins at right angles to it, along [1 −1 0], cost 0.0048 meV per magnetic atom more, so K = 0.0024 MJ/m³. K is less than semilocal functionals usually miss by in an insulator, so which direction is easier isn't settled.", "In meV per magnetic atom, the energy along [1 −1 0] less that along c is made of +0.0070 from spin–orbit coupling in second variation and −0.0022 from the dipolar fields between the atoms (without a sample's shape). Half the change in each element's spin–orbit energy is Rb −0.0001, Y −0.0015, V +0.0017, Br +0.0070. That splits what two elements cause together equally between them, and would add up to the first part if second order were exact.", "Orbital moments are means over a site's atoms, projected on orthogonalised (Löwdin) atomic orbitals, in second variation, and positive where parallel to the atom's spin.", "The anisotropy field 2|K|/M would be 0.056 T and the hardness 0.50, but no field, magnetic hardness or energy product is given as a value, since K's sign isn't settled.", "The dipolar part is summed over the spin density of the run without spin–orbit coupling. It leaves out each atom's field on itself, taking an atom to be all the points that lie nearest to it. With touching spheres as the atoms, it would be −0.0025 meV per magnetic atom, in place of −0.0022.", "In its projected form, r²SCAN sees the spin density only along the direction that is being tested, so a tilt of the spins away from that direction has no exchange field.", "The finest k-mesh has 256 points, with a smearing of 0.05 eV. The directions are compared by their free energies at that smearing. The PAW data and the cutoff, of 429 eV, are the defaults of the DFT code.", "The remaining notes are on the crystal's structure and ground state.", "The magnetic order is undecided, since the lowest states are too close to rank with confidence."]}, "run_times": {"this_property": ["r²SCAN single point (18 atoms, 32 k-points, spin-polarised): 17 s on 8 vCPUs (Intel Xeon).", "NumPy and SciPy, dipolar sum over the spin density: 22 s on 8 vCPUs (Intel Xeon).", "r²SCAN single point with force-theorem magnetic anisotropy, continued from the converged state, 2 runs (18 atoms, 32 k-points, spin-polarised): 55 s and 1.8 min (256-point k-mesh for the non-self-consistent bands) on 8 vCPUs (Intel Xeon).", "Together these used 27 vCPU-minutes."]}}